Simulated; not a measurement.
{"formula": "Ba2YTaO6", "space_group": "Fm-3m", "property": "relaxed structure and formation energy", "method": {"name": "r²SCAN", "program": "dft", "known_error": "On oxides and halides in our tests, it missed measured formation enthalpies by 0.07 eV per atom and volumes by 1% on average. Its competing phases and elements may have used any of our builds. Put on one zero, their energies agreed within 0.13 meV per atom in nine of ten, but about one magnetic run in fifty ended in another state."}, "notes": ["A learned potential took the relaxation's first steps, and DFT finished it. No distortion of lower symmetry was looked for, except any that an order of spins or orbitals brings, so the crystal may be unstable against one.", "The values with spin–orbit coupling rest on a further run, with no atom moved. All the others leave it out.", "The hull is built from a list of measured and predicted phases of these elements, in the same method. Most of those were relaxed by a learned potential and then loosely by DFT, which in a few left the potential's cell as it was.", "In our tests the cohesive energies of 22 transition metals missed by 0.4 eV per atom on average, and a compound carries its elements' errors in proportion.", "The formation energy is relative to bcc Ba, hcp Y (ferromagnetic in r²SCAN, unlike the real metal; the moments lower that metal by about 40 meV per Y atom), bcc Ta and O₂ molecules.", "In a wide-gap oxide of Ti, V, Nb, Ta, Mo or W, the gap in r²SCAN is typically 0 to 15% below the measured edge of absorption, by our tests."], "values": {"formation_energy_eV_per_atom": -3.476, "energy_above_hull_meV_per_atom": 0, "cohesive_energy_eV_per_atom": 6.8, "band_gap_eV": 4.0, "gap_is_direct": true, "least_direct_gap_eV": 4.0, "density_g_per_cm3": 7.03, "volume_Å3_per_atom": 15.13, "magnetic_order": "none", "formation_energy_with_spin_orbit_eV_per_atom": -3.475, "band_gap_with_spin_orbit_eV": 3.93, "least_direct_gap_with_spin_orbit_eV": 3.93, "dimensions_of_bonding": 3, "is_polar": false, "nearest_neighbours_Å": {"Ta–O": 1.99, "Y–O": 2.24, "Ba–O": 2.99}, "neighbours": {"Ba": "12 O at 2.99 Å [BaO₁₂ cuboctahedron]", "Y": "6 O at 2.24 Å [YO₆ octahedron]", "Ta": "6 O at 1.99 Å [TaO₆ octahedron]", "O": "1 Ta at 1.99 Å, 1 Y at 2.24 Å and 4 Ba at 2.99 Å"}, "shortest_distances_of_other_pairs_Å": {"Ba–Y": 3.66, "Ba–Ta": 3.66}, "lowest_mixture_of_other_formulas": [{"formula": "Ba4Ta2O9", "space_group": "P6_3/m", "share_of_atoms": 0.75, "formation_energy_eV_per_atom": -3.232, "structure_is_from": "the Materials Project"}, {"formula": "Y2O3", "space_group": "Ia-3", "share_of_atoms": 0.25, "formation_energy_eV_per_atom": -3.871, "structure_is_from": "the Materials Project"}], "energy_above_that_mixture_meV_per_atom": -84}, "measured": ["The measured bulk modulus is 157 ± 16 GPa, by high-pressure x-ray diffraction, on a powder (Lufaso et al., Chemical Communications, 2006).", "Measured: band gap 4.6 eV (powder, diffuse reflectance)."], "structure": {"cell": {"a": 8.458}, "sites": [["Ba", "8c", 0.25, 0.25, 0.25], ["Y", "4a", 0, 0, 0], ["Ta", "4b", 0.5, 0.5, 0.5], ["O", "24e", 0.2643, 0, 0]], "relaxed_in": "r²SCAN", "before_relaxation": {"source": "a calculated one from the Materials Project", "space_group": "Fm-3m", "cell": {"a": 8.545}, "sites": [["Ba", "8c", 0.25, 0.25, 0.25], ["Y", "4a", 0, 0, 0], ["Ta", "4b", 0.5, 0.5, 0.5], ["O", "24e", 0.2644, 0, 0]]}}, "notes_on_the_results": {"notes": ["Through its 12 O, Ba shares faces with 6 Ba, 4 Y and 4 Ta, and corners with 12 Ba. Through its 6 O, Y shares faces with 8 Ba, and corners with 6 Ta. Through its 6 O, Ta shares faces with 8 Ba, and corners with 6 Y.", "Another structure of this formula, one from the Materials Project in space group I4/m, lies 1 meV per atom below the crystal, which counts as a tie, and has nearly the same volume.", "The relaxed crystal is itself among the listed phases, one from the Materials Project, and the Materials Project or the COD lists a sample in its space group.", "No moments survive from a start with parallel spins.", "The band gap is direct, at Γ."]}, "run_times": {"relaxation_and_ground_state": ["The learned potential PET-MAD, first guess at the structure, which DFT may not use (10 atoms): 11 s on 4 vCPUs (Intel Xeon).", "r²SCAN single point, 3 runs (10 atoms): from 5 s (4×4×4 k-mesh) to 11 s (7×7×7 k-mesh) on 4 vCPUs (Intel Xeon), summing to 22 s.", "r²SCAN relaxation (10 atoms, 4×4×4 k-mesh, 4 steps): 11 s on 4 vCPUs (Intel Xeon).", "r²SCAN single point with band energies, 2 runs (10 atoms, 4×4×4 k-mesh): 7 s (bands at 32 k-points) and 8 s (bands at 2 k-points) on 4 vCPUs (Intel Xeon).", "r²SCAN+SOC single point with band energies (10 atoms, 4×4×4 k-mesh, bands at 6 k-points): 9 s on 4 vCPUs (Intel Xeon).", "Together these used 4.5 vCPU-minutes."]}}